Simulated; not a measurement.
{"formula": "HfNi2As", "space_group": "P6_3/mmc", "property": "relaxed structure and formation energy", "method": {"name": "r²SCAN", "program": "dft", "known_error": "On compounds other than oxides and halides in our tests, it missed measured formation enthalpies by 0.06 eV per atom and volumes by 1.6% on average. Its competing phases and elements may have used any of our builds. Put on one zero, their energies agreed within 0.13 meV per atom in nine of ten, but about one magnetic run in fifty ended in another state."}, "notes": ["A learned potential took the relaxation's first steps, and DFT finished it. No distortion of lower symmetry was looked for, except any that an order of spins or orbitals brings, so the crystal may be unstable against one.", "The values with spin–orbit coupling rest on a further run, with no atom moved. All the others leave it out.", "The hull is built from a list of measured and predicted phases of these elements, in the same method. Most of those were relaxed by a learned potential and then loosely by DFT, which in a few left the potential's cell as it was.", "In our tests the cohesive energies of 22 transition metals missed by 0.4 eV per atom on average, and a compound carries its elements' errors in proportion.", "The states at the Fermi level are averaged over about 0.1 eV.", "The formation energy is relative to hcp Hf, ferromagnetic fcc Ni and black As (not its usual form).", "Our list of phases has no other structure of this formula, so none was compared."], "values": {"formation_energy_eV_per_atom": -0.628, "energy_above_hull_meV_per_atom": 62, "cohesive_energy_eV_per_atom": 5.26, "band_gap_eV": 0.0, "states_at_fermi_level_per_eV_per_atom": 0.68, "unenhanced_sommerfeld_coefficient_mJ_per_K2_per_mol_of_atoms": 1.6, "density_g_per_cm3": 11.0, "volume_Å3_per_atom": 13.99, "magnetic_order": "none", "formation_energy_with_spin_orbit_eV_per_atom": -0.628, "band_gap_with_spin_orbit_eV": 0.0, "states_at_fermi_level_with_spin_orbit_per_eV_per_atom": 0.68, "dimensions_of_bonding": 3, "is_polar": false, "nearest_neighbours_Å": {"Ni–As": 2.41, "Hf–Ni": 2.65}, "neighbours": {"Hf": "8 Ni (6 at 2.65 and 2 at 2.76 Å) and 6 As at 3.07 Å", "Ni": "3 As at 2.41 Å, 4 Ni (1 at 2.62 and 3 at 2.72 Å) and 4 Hf (3 at 2.65 and 1 at 2.76 Å)", "As": "6 Ni at 2.41 Å and 6 Hf at 3.07 Å"}, "shortest_distances_of_other_pairs_Å": {"Hf–Hf": 3.99}, "lowest_mixture_of_other_formulas": [{"formula": "Hf3Ni7As4", "space_group": "C2/m", "share_of_atoms": 0.583, "formation_energy_eV_per_atom": -0.669, "structure_is_by_analogy": true}, {"formula": "HfNiAs", "space_group": "P6_3/mmc", "share_of_atoms": 0.25, "formation_energy_eV_per_atom": -0.868, "structure_is_from": "Alexandria"}, {"formula": "HfNi3", "space_group": "R-3m", "share_of_atoms": 0.167, "formation_energy_eV_per_atom": -0.498, "structure_is_from": "the Materials Project"}], "energy_above_that_mixture_meV_per_atom": 62}, "structure": {"cell": {"a": 3.985, "c": 8.139}, "sites": [["Hf", "2c", "1/3", "2/3", 0.25], ["Ni", "4f", "1/3", "2/3", 0.5892], ["As", "2a", 0, 0, 0]], "relaxed_in": "r²SCAN", "before_relaxation": {"source": "a guess, made by putting other elements into another crystal's structure, and relaxing or resizing it with learned potentials", "space_group": "P6_3/mmc", "cell": {"a": 3.981, "c": 8.122}, "sites": [["Hf", "2c", "1/3", "2/3", 0.25], ["Ni", "4f", "1/3", "2/3", 0.5897], ["As", "2a", 0, 0, 0]]}}, "notes_on_the_results": {"notes": ["Through its 6 As, Hf shares faces with 2 Ni, edges with 12 Hf and 6 Ni, and corners with 6 Hf (Hf–As–Hf 180°) and 18 Ni. Through its 3 As, Ni shares a face with 1 Hf, edges with 3 Hf and 3 Ni, and corners with 9 Hf and 9 Ni (Ni–As–Ni 111 to 180°).", "The relaxed crystal is itself among the listed phases, one built by analogy with a form of Ni₂HfSb.", "No lower state came from starting with parallel or opposed spins."]}, "run_times": {"relaxation_and_ground_state": ["The learned potential PET-OMat, first guess at the structure, which DFT may not use (8 atoms): 10 s on 4 vCPUs (AMD EPYC).", "r²SCAN single point, 10 runs (8 atoms): from 7 s (405 k-points, light settings) to 16 s (882 k-points) on 4 vCPUs (AMD EPYC), summing to 1.8 min.", "r²SCAN single point, 2 runs (16 atoms, 250 k-points, spin-polarised, light settings): 14 to 20 s each on 16 vCPUs (AMD EPYC).", "r²SCAN relaxation (8 atoms, 500 k-points, 5 steps): 13 s on 4 vCPUs (AMD EPYC).", "r²SCAN single point with band energies (8 atoms, 500 k-points, bands at 185 k-points): 16 s on 4 vCPUs (AMD EPYC).", "r²SCAN single point with density of states (8 atoms, 256 k-points, 2,048-point k-mesh for the density of states): 17 s on 4 vCPUs (AMD EPYC).", "r²SCAN+SOC single point with density of states (8 atoms, 256 k-points, 2,048-point k-mesh for the density of states): 22 s on 16 vCPUs (AMD EPYC).", "Together these used 26 vCPU-minutes."]}}